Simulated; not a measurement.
{"formula": "GaS", "space_group": "P6_3/mmc", "property": "core-level binding energy in X-ray photoemission", "of": {"line": "S 2p3/2"}, "method": {"name": "HSE06 without the valence electrons' spin–orbit coupling, with a core electron taken out of one atom in a supercell of 72 atoms, and the valence electrons relaxed (ΔSCF)", "program": "dft", "known_error": "In our tests without moments, this calculation in HSE06 missed 25 measured lines of B to Ti by 0.45 eV on average, mostly on the low side."}, "notes": ["The hole leaves the supercell charged. The DFT code adds 0.27 eV for its periodic images, with the electrons' permittivity of 4.8 to 6.4 that it gives in r²SCAN.", "Counted from the valence band's top, an energy tells as much of that top as of the atom's charge, and a spectrum that is counted from the Fermi level would lie higher.", "The energies are the calculation's own, with no measured line to set their scale. In the supercell, the DFT code's search for a lower state of the electrons was off. Satellites, vibrations and surfaces are left out.", "The remaining notes are on the crystal's structure and ground state.", "The gap in r²SCAN+rVV10 is typically 20 to 30% too narrow, by our tests."], "structure": {"cell": {"a": 3.579, "c": 15.565}, "sites": [["Ga", "4f", "1/3", "2/3", 0.1717], ["S", "4f", "1/3", "2/3", 0.6029]], "relaxed_in": "r²SCAN+rVV10", "starting_structure": "a measured one from the Crystallography Open Database"}, "values": {"binding_energy_from_the_valence_band_top_eV": 161.27, "counted_from": "the valence band's top"}, "ground_state": {"method": "r²SCAN+rVV10", "program": "dft", "energy_above_hull_meV_per_atom": 0, "magnetic_order": "none"}, "notes_on_the_results": {"notes": ["The same calculation in plain r²SCAN gives 163.62 eV. Part of that difference is the core's own, and alike in all of the element's crystals."]}, "run_times": {"this_property": ["HSE06 single point (8 atoms, 72 k-points): 29 s on 16 vCPUs (Intel Xeon).", "r²SCAN DFPT permittivity and Born charges with their ground state (8 atoms, 128 k-points, 128-point k-mesh for the field's response in a reduced basis): 52 s on 16 vCPUs (Intel Xeon).", "pydefect, image-charge correction: 1 s on 4 vCPUs (AMD EPYC).", "HSE06 ΔSCF core-level binding energy from a ground state and a spin-polarised core-hole run (72 atoms, 2×2×2 k-mesh): 37 min on 32 vCPUs (Intel Xeon).", "r²SCAN+rVV10 single point (8 atoms, 72 k-points): 8 s on 4 vCPUs (Intel Xeon).", "r²SCAN single point (8 atoms, 72 k-points): 3 s on 4 vCPUs (Intel Xeon).", "r²SCAN ΔSCF core-level binding energy from a ground state and a spin-polarised core-hole run (72 atoms, 2×2×2 k-mesh): 63 s on 16 vCPUs (AMD EPYC).", "Together these used 21 vCPU-hours."]}}